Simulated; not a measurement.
{"formula": "CaLa5P6", "space_group": "C2/m", "property": "electric field gradients and quadrupole couplings", "method": {"name": "r²SCAN+rVV10", "program": "dft", "known_error": "In our tests on 74 crystals, 83 quadrupole couplings of various elements lay typically 10% from the measured ones, and within 25% four times in five, though small ones can be far off."}, "notes": ["The gradients are for atoms at rest. Vzz is the tensor's principal value of largest size. A coupling is the size of eQVzz/h, for the isotope's tabulated quadrupole moment Q (Stone, IAEA, INDC(NDS)-0833, 2021). A site's number counts its element's sites in the structure's order."], "caution": "Some of these results are doubtful; see the notes after them.", "structure": {"cell": {"a": 7.376, "b": 12.787, "c": 7.371, "beta": 109.5}, "sites": [["Ca", "2a", 0, 0, 0], ["La", "2d", 0, 0.5, 0.5], ["La", "4g", 0, 0.3333, 0], ["La", "4h", 0, 0.1658, 0.5], ["P", "4i", 0.2523, 0, 0.7488], ["P", "8j", 0.2485, 0.332, 0.7497]], "relaxed_in": "r²SCAN+rVV10", "starting_structure": "a guess, made by putting other elements into a known structure and scaling its cell"}, "values": {"sites": {"Ca": {"Vzz_1e21_V_per_m2": 0.05, "asymmetry": 0.7, "isotope": "43Ca", "quadrupole_coupling_size_MHz": 0.046, "highest_NQR_line_MHz": 0.009}, "La1": {"Vzz_1e21_V_per_m2": -1.92, "asymmetry": 0.93, "Vzz_axis": "towards a neighbouring P", "isotope": "139La", "quadrupole_coupling_size_MHz": 9.57, "highest_NQR_line_MHz": 1.86}, "La2": {"Vzz_1e21_V_per_m2": -0.72, "asymmetry": 0.11, "Vzz_axis": "at 51° to its shortest bond (to P)", "isotope": "139La", "quadrupole_coupling_size_MHz": 3.58, "highest_NQR_line_MHz": 0.767}, "La3": {"Vzz_1e21_V_per_m2": 1.15, "asymmetry": 0.2, "Vzz_axis": "at 76° to its shortest bond (to P)", "isotope": "139La", "quadrupole_coupling_size_MHz": 5.75, "highest_NQR_line_MHz": 1.23}, "P1": {"Vzz_1e21_V_per_m2": -0.25, "asymmetry": 0.99}, "P2": {"Vzz_1e21_V_per_m2": 0.28, "asymmetry": 0.38}}}, "ground_state": {"method": "r²SCAN+rVV10", "program": "dft", "energy_above_hull_meV_per_atom": 66, "magnetic_order": "none"}, "notes_on_the_results": {"notes": ["At La2, a coarser mesh of k-points changes the gradient by 6%.", "At Ca, P1 and P2, a coarser mesh of k-points may change the gradient by up to a quarter, or by 0.04 × 10²¹ V/m² where it is small.", "Where the asymmetry is near 1, Vzz's sign and axis say little."]}, "run_times": {"this_property": ["r²SCAN+rVV10 single point with electric field gradients, 2 runs (12 atoms): 17 s (288 k-points) and 22 s (576 k-points) on 16 vCPUs."]}}